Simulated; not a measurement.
{"formula": "Cs2LiMoF6", "space_group": "Fm-3m", "property": "orbital make-up of the electronic states", "method": {"name": "r²SCAN+U (U = 2.7 eV on Mo), with Löwdin's projections of the states", "program": "our DFT code", "known_error": "In our tests on eleven compounds of Cr to Ni, VASP's U, which acts on other orbitals than our DFT code's, gave the d states 1 to 9 points more of the valence edge, in one made the lowest empty state another band's, and moved the d states' centre up by up to 0.4 eV and the anion's p down by up to 0.6 in the five where those were compared, while another choice of orbitals often changes a share by 10 to 60% of itself."}, "notes": ["Our DFT code projects the states on free atoms' orbitals, made orthogonal by Löwdin's method, and our own script averages over energy, so counts and shares are approximate.", "A shell's centre is the mean energy of the middle 80% of its filled states, over all its element's atoms, and its marks are the means around their 10% and 90% points. Its count includes its share of the bonds, so a formally empty shell has one too.", "What a shell has below the lowest energy that is counted, as in the 2s bands of N, O and F, is left out, so its count can be short.", "Energies are from the valence-band top, and states are counted down to −12 eV, or −17 for Cs 5p. A shell may have gaps between its marks, so its centre is a mean and needn't be a level. Weight in a distant band can pull a mark far out, and the centre too.", "The U lowers the filled states of the shell that it acts on and raises the empty ones, so these figures depend on its size.", "The shares of the highest filled and the lowest empty state are means over any states that are degenerate with them. Those within 0.3 eV can differ, since a flatter band nearby can outweigh that state.", "The rest of the states lies in shells that aren't named, such as most elements' outer s, or in no orbital, as between the atoms. Most metals' empty p shells aren't projected on, so their neighbours' counts and shares take in part of that weight.", "The empty d shell of Cs isn't projected on, so the other atoms' shares take in part of that weight.", "These states are calculated without spin–orbit coupling, which would split Cs 5p.", "The remaining notes are on the crystal's structure and ground state.", "The gap in r²SCAN+U may be too narrow, but a U on Mo or W can also open a gap in a crystal that is really a metal.", "r²SCAN+U can choose the wrong magnetic order, or give one to a crystal that really has none."], "caution": "The crystal's structure or ground state is in some doubt; see the notes after the results.", "values": {"filled_shells": {"Cs 5p": {"electrons_per_atom": 5.9, "centre_eV": -6.44, "lower_mark_eV": -7.0, "upper_mark_eV": -4.0}, "Mo 4d": {"electrons_per_atom": 3.9, "centre_eV": -2.3, "lower_mark_eV": -5.6, "upper_mark_eV": -0.1}, "F 2p": {"electrons_per_atom": 5.7, "centre_eV": -3.73, "lower_mark_eV": -5.3, "upper_mark_eV": -2.8}}, "shares_within_0.3_eV_of_the_valence_band_top_percent": {"Mo 4d": 65, "F 2p": 33, "the rest": 2}, "shares_within_0.3_eV_of_the_conduction_band_bottom_percent": {"Mo 4d": 85, "F 2p": 10, "the rest": 5}, "shares_of_the_highest_filled_state_percent": {"Mo 4d": 65, "F 2p": 34, "the rest": 1}, "shares_of_the_lowest_empty_state_percent": {"Mo 4d": 88, "F 2p": 8, "the rest": 4}}, "structure": {"cell": {"a": 8.653}, "sites": [["Cs", "8c", 0.25, 0.25, 0.25], ["Li", "4a", 0, 0, 0], ["Mo", "4b", 0.5, 0.5, 0.5], ["F", "24e", 0.2588, 0, 0]], "relaxed_in": "r²SCAN+U (U = 2.7 eV on Mo)", "starting_structure": "a calculated one from the Alexandria database"}, "ground_state": {"method": "r²SCAN+U", "program": "our DFT code", "energy_above_hull_meV_per_atom": 3, "magnetic_order": "antiferromagnetic", "kind_of_order_is_decided_in_this_method": false}, "notes_on_the_results": {"notes": ["The highest energy at which Cs 5p holds most of the states is −6.04 eV, and the next band begins 0.60 eV above that.", "The remaining notes are on the crystal's structure and ground state.", "The magnetic order is undecided, since the lowest states are too close to rank with confidence."]}, "run_times": {"this_property": ["Our DFT code, r²SCAN+U single point with density of states (20 atoms, 48 k-points, 567-point k-mesh for the density of states, spin-polarised): 34 s on 16 vCPUs (Intel Xeon)."]}}